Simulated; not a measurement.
{"formula": "CsTlIn2I8", "space_group": "R-3", "property": "relaxed structure and formation energy", "method": {"name": "r²SCAN+rVV10", "program": "our DFT code"}, "notes": ["A learned potential took the relaxation's first steps, and DFT finished it. No distortion of lower symmetry was looked for, except any that an order of spins or orbitals brings, so the crystal may be unstable against one.", "The values with spin–orbit coupling rest on a further run, with no atom moved. All the others leave it out. In our tests on six compounds, our DFT code and VASP differed by 0.01 eV per atom on average in the coupling's effect on the formation energy.", "The hull is built from a list of measured and predicted phases of these elements, in the same method. Most of those were relaxed by a learned potential and then loosely by DFT, which in a few left the potential's cell as it was.", "Without spin–orbit coupling, which lowers free atoms of Tl, Pb, Bi and Po, the cohesive energy is too high.", "A label such as I1 counts that element's sites, in the structure's order.", "The formation energy is relative to bcc Cs, hcp Tl, fcc In and solid I₂.", "Our list of phases has no other structure of this formula, so none was compared.", "Without spin–orbit coupling, the gap in r²SCAN+rVV10 of a halide of Tl or Pb is typically about 10% too narrow.", "With spin–orbit coupling a gap in r²SCAN+rVV10 is usually too narrow, so it needn't be nearer the real one than the gap without."], "values": {"formation_energy_eV_per_atom": -0.848, "energy_above_hull_meV_per_atom": 14, "cohesive_energy_eV_per_atom": 2.52, "band_gap_eV": 2.65, "gap_is_direct": false, "least_direct_gap_eV": 2.91, "density_g_per_cm3": 4.77, "volume_Å3_per_atom": 45.88, "magnetic_order": "none", "formation_energy_with_spin_orbit_eV_per_atom": -0.824, "band_gap_with_spin_orbit_eV": 2.5, "least_direct_gap_with_spin_orbit_eV": 2.62, "dimensions_of_bonding": 3, "is_polar": false, "nearest_neighbours_Å": {"In–I": 2.72, "Tl–I": 3.46, "Cs–I": 4.09}, "neighbours": {"Cs": "12 I (6 at 4.09 and 6 at 4.46 Å) [CsI₁₂ cuboctahedron]", "Tl": "6 I at 3.46 Å [TlI₆ octahedron]", "In": "4 I (1 at 2.72 and 3 at 2.74 Å) [InI₄ tetrahedron]", "I1": "1 In at 2.72 Å and 3 Cs at 4.46 Å", "I2": "1 In at 2.74 Å, 1 Tl at 3.46 Å (In–I–Tl 116°) and 1 Cs at 4.09 Å"}, "lowest_mixture_of_other_formulas": [{"formula": "CsInI4", "space_group": "P2_1/c", "share_of_atoms": 0.5, "formation_energy_eV_per_atom": -1.058, "structure_is_from": "the Materials Project"}, {"formula": "TlInI4", "space_group": "P2_1/c", "share_of_atoms": 0.5, "formation_energy_eV_per_atom": -0.666, "structure_is_by_analogy": true}], "energy_above_that_mixture_meV_per_atom": 14}, "structure": {"cell": {"a": 7.719, "c": 32.013}, "sites": [["Cs", "3a", 0, 0, 0], ["Tl", "3b", 0, 0, 0.5], ["In", "6c", 0, 0, 0.2553], ["I", "6c", 0, 0, 0.3403], ["I", "18f", 0.0239, 0.382, 0.5609]], "relaxed_in": "r²SCAN+rVV10", "before_relaxation": {"source": "a calculated one from the Alexandria database", "space_group": "R-3", "cell": {"a": 7.897, "c": 33.962}, "sites": [["Cs", "3a", 0, 0, 0], ["Tl", "3b", 0, 0, 0.5], ["In", "6c", 0, 0, 0.2542], ["I", "6c", 0, 0, 0.3352], ["I", "18f", 0.0182, 0.3753, 0.5616]]}}, "notes_on_the_results": {"notes": ["Through its 6 I, Tl shares corners with 6 In. Through its 4 I, In shares corners with 3 Tl. That count leaves out Cs.", "No moments survive from a start with parallel spins.", "The band gap is indirect, from a point near k = (0.24, −0.07, 0.14) to the zone-boundary point k = (0, 0, 1.5). The least direct gap lies at a point near k = (0.08, 0.01, 0.99). Here k is in the reciprocal axes of the conventional cell."], "on_the_method": {"known_error": "On compounds with a large volume per atom in our tests, it missed measured formation enthalpies by 0.06 eV per atom and volumes by 1.7% on average. Its competing phases and elements may have used any of our builds. Put on one zero, their energies agreed within 0.13 meV per atom in nine of ten, but about one magnetic run in fifty ended in another state."}}, "run_times": {"relaxation_and_ground_state": ["The learned potential PET-MAD, first guess at the structure, which DFT may not use (12 atoms): 15 s on 4 vCPUs (AMD EPYC).", "Our DFT code, r²SCAN+rVV10 single point, 2 runs (12 atoms): 27 s (16 k-points) and 37 s (25 k-points, spin-polarised) on 4 vCPUs (Intel Xeon).", "Our DFT code, r²SCAN+rVV10 relaxation, 2 runs (12 atoms): 12 s (81 k-points, 2 steps) and 17 s (25 k-points, 7 steps) on 16 vCPUs (Intel Xeon).", "Our DFT code, r²SCAN+rVV10 single point with band energies, 3 runs (12 atoms, 25 k-points): from 16 s to 19 s (both of those: bands at 34 k-points) on 16 vCPUs (Intel Xeon), summing to 51 s.", "Our DFT code, r²SCAN+rVV10 single point with band energies (12 atoms, 25 k-points, bands at 15 k-points): 29 s on 4 vCPUs (Intel Xeon).", "Our DFT code, r²SCAN+rVV10+SOC single point with band energies, 2 runs (12 atoms, 16 k-points): 19 s (with a search for the band edges over many further k-points) and 22 s (bands at 11 k-points) on 16 vCPUs (Intel Xeon).", "Together these used 39 vCPU-minutes."]}}